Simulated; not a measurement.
{"step": "SiClN(CH3)2* → N(CH3)2* + SiCl*", "face": "tetragonal MoSi₂(110)", "about": "Part of a network of reactions for the thermal atomic layer deposition of MoSi2 on itself. The slab was cut from the crystal at rev-vdW-DF2's lattice (a = 3.215, c = 7.867 Å), and is 6.8 Å thick, with its lowest 50% of atoms held and Mo and Si outermost. In rev-vdW-DF2 its surface energy is 8% above that of the lowest face that was tried, (112), at chemical potentials midway between those of the film's equilibria with its two neighbouring solids. In rev-vdW-DF2's tests of this slab with Cl, CO and an adatom, a finer k-mesh than the energies' moved an energy of adsorption by up to 0.005 eV (0.2%), a wider cell (where the site was the same) by 0.007 eV (0.3%), and more held layers by 0.04 eV (2.1%), where the percentages are of those energies' mean size. The film is taken to be this form of the crystal, though it may grow in another, or be amorphous.", "method": "Plane-wave PAW DFT in our DFT code. rev-vdW-DF2 made the structures and vibrations, from starts that learned potentials proposed, and r²SCAN+rVV10, optB88-vdW and RPBE are single points on those structures. optB88-vdW is close kin to rev-vdW-DF2, so their agreement shows little, and RPBE has no dispersion, so it binds large fragments too weakly. A star marks what is adsorbed. Each fragment is alone in its cell on a clean face, where a film that grows is crowded and rough. Energies are electronic, with no zero-point energy unless they say so. The slab is Mo28Si56, with its lowest 42 atoms held, in a cell of 1.25 nm² by 25 Å, with a dipole correction. Its k-mesh is 2×2 shifted for structures and 3×3 for energies, which are extrapolated from a Gaussian smearing of 0.2 eV. Each energy had a search for lower electronic states. rev-vdW-DF2's also tested for a magnet, and the other methods have spin only where it found one. Wavenumbers are with the slab held still, so by the reduced mass the stretch of a bond to one of its atoms is too low, by up to about half where that atom is much the lighter. Reactants and products are each at their lowest found, and apart, from runs that aren't among those timed here. Atoms count as bonded within 1.22 times the sum of their covalent radii plus 0.1 Å, and hollows of different stacking aren't told apart.", "search": "The learned potential PET-MAD began 18 scans and 40 guesses with the bonds half made, and refined the lowest, which it also tried at 24 other places. Another learned potential climbed from 32 copies of the lowest tops. DFT tried 4 of the lowest paths, and a lower one may exist. Moves between sites and conformers are taken to be faster than the step. One calculator jumped between all these structures, which is the likely cause of any warning on its trajectory's energy.", "known_errors": ["Against 15 barriers of small molecules on Ru, Rh, Ir and NiAl, derived from measurements (three are those of functionals that match molecular beams, one of them RPBE), the mean absolute error was 0.41 eV (46% of the mean size) in rev-vdW-DF2, 0.50 (55%) in r²SCAN+rVV10, 0.35 (39%) in optB88-vdW and 0.16 (18%) in RPBE. On average rev-vdW-DF2 put the 7 from the gas 0.56 eV (77%) too low, the 5 splittings on the surface 0.29 eV (31%) too low and the 3 recombinations 0.28 eV (22%) too high. In rev-vdW-DF2, 29 differences between them of over 0.2 eV (0.87 on average) were 58% off, and 86% had the right sign. So rev-vdW-DF2 missed our pass mark (0.2 eV and 25%, with differences under 50% off and 85% right in sign). RPBE met it. Trends between faces are barely tested. No measured case had a halogen, a precursor or a large ligand, or was on Mo or a silicide.", "A random 162 steps were searched again on PET-MAD alone, about three times as hard and from another seed. In rev-vdW-DF2 its top was over 0.1 eV lower (about 14% of a typical barrier) in 24, and that much higher in 11. Only 10 of the lower ones were converged saddles that lead to the products, and those were at most 0.5 eV lower.", "As a test of the program alone, VASP made r²SCAN+rVV10 single points on the same structures for 1099 steps of smaller fragments without spin. Its barriers differed from our DFT code's by a mean 0.004 eV (0.6% of their mean size), and by at most 0.03."], "outcome": "The top is a saddle that was converged on DFT's forces, with a negative curvature along its mode. DFT relaxations from its two sides gave the structures before and after it. Those could stop at 0.05 eV/Å, so either may be a shelf and no true minimum.", "top_above_the_reactants_eV": {"rev-vdW-DF2": 0.86, "r²SCAN+rVV10": 0.98, "optB88-vdW": 0.88, "RPBE": 0.9, "range": "0.12 eV, 13% of their mean size (0.12 eV without RPBE)"}, "reaction_energy_eV": {"rev-vdW-DF2": 0.37, "r²SCAN+rVV10": 0.49, "optB88-vdW": 0.38, "RPBE": 0.22, "range": "0.27 eV, 74% of their mean size (0.12 eV without RPBE)", "signs": "agree"}, "rates": {"about": "By transition-state theory, at kT/h over the highest in free energy of the top and the two sides, with no tunnelling, diffusion or count of equivalent paths. Where two fragments meet, a constant is per site, and is to be multiplied by both coverages. The adsorbate's atoms vibrate harmonically on a rigid slab, with imaginary modes and those under 50 cm⁻¹ raised to that, which understates the entropy of what is loosely bound.", "°C": [200, 300, 400], "forward": {"rev-vdW-DF2_zero_point_change_to_the_top_eV": -0.07, "rev-vdW-DF2_prefactor_over_the_top_at_300_°C_per_s": "1.4e+13", "log10_rate_constant_per_s": {"rev-vdW-DF2": [4.6, 6.2, 7.3], "r²SCAN+rVV10": [3.3, 5.1, 6.3], "optB88-vdW": [4.5, 6.0, 7.1], "RPBE": [4.2, 5.8, 7.0], "range": [1.3, 1.1, 1.0], "range_without_RPBE": [1.3, 1.1, 1.0]}}, "backward": {"rev-vdW-DF2_zero_point_change_to_the_top_eV": 0.0, "rev-vdW-DF2_prefactor_over_the_top_at_300_°C_per_s": "2.9e+11", "log10_rate_constant_per_s": {"rev-vdW-DF2": [6.3, 7.2, 7.8], "r²SCAN+rVV10": [6.2, 7.1, 7.7], "optB88-vdW": [6.2, 7.1, 7.7], "RPBE": [4.2, 5.4, 6.3], "range": [2.1, 1.8, 1.5], "range_without_RPBE": [0.1, 0.1, 0.1]}}}, "in_rev-vdW-DF2": {"apart": {"SiClN(CH3)2*": "N to 1 Mo; Si to 2 Mo and 2 Si", "N(CH3)2*": "N to 1 Mo", "SiCl*": "Si to 2 Mo and 2 Si"}, "along_the_path": {"before": {"eV_against_the_top_on_the_structures_mesh": -0.87, "parting_N5–Si10_Å": 1.82, "bonded": "N to 1 Mo; Si to 2 Mo and 2 Si"}, "top": {"eV_against_the_top_on_the_structures_mesh": 0.0, "parting_N5–Si10_Å": 2.64, "bonded": "N to 1 Mo; Si to 2 Mo and 2 Si"}, "after": {"eV_against_the_top_on_the_structures_mesh": -0.12, "parting_N5–Si10_Å": 3.31, "bonded": "N to 1 Mo; Si to 1 Mo and 2 Si"}}, "at_the_top": {"bonds_to_the_slab_Å": {"N5–Mo(s)": [2.09], "Si10–Si(s)": [2.26, 2.26], "Si10–Mo(s)": [2.78, 2.9]}, "own_bonds_Å": {"C1–N5": 1.45, "N5–C6": 1.45, "Si10–Cl11": 2.08}, "bader_charge_e": -0.65, "bader_charges_e": {"C1": 0.33, "N5": -1.06, "C6": 0.33, "Si10": 0.47, "Cl11": -0.73}, "work_function_eV": {"clean": 4.45, "with_it": 4.36}, "d_band_centre_of_the_bonded_atoms_when_clean_eV": -0.11, "largest_move_of_a_slab_atom_Å": 0.24, "wavenumbers_cm-1": "148i 39 63 71 127 142 192 206 214 267 280 314 332 533 562 916 1023 1046 1071 1137 1186 1372 1388 1402 1416 1425 1431 2811 2819 2914 2919 2960 2964", "structure_Å": "C1 0.00 0.00 2.97; H2 -0.97 -0.35 2.57; H3 0.00 1.11 2.91; H4 0.07 -0.30 4.03; N5 1.10 -0.55 2.20; C6 2.34 -0.51 2.95; H7 3.07 -1.25 2.56; H8 2.83 0.49 2.88; H9 2.17 -0.73 4.02; Si10 0.58 -3.09 1.67; Cl11 0.51 -3.31 3.74; Mo(s) 1.05 -0.68 0.11; Si(s) 2.09 -3.27 0.00; Si(s) -0.87 -2.69 -0.01; Mo(s) 0.18 -5.22 -0.06"}}, "run_times": ["a search for a fragment's poses with the learned potential PET-MAD (95 atoms): 537 s on 16 vCPUs (AMD EPYC).", "a search for a step's saddles with the learned potential PET-MAD (95 atoms): 1,239 s on 16 vCPUs (AMD EPYC).", "rev-vdW-DF2 search for a saddle and its ends in our DFT code, with the learned potential PET-MAD choosing the steps, 2 runs (95 atoms): 649 to 1,392 s each on 16 vCPUs (Intel Xeon).", "rev-vdW-DF2 relaxation of a slab in our DFT code (84 atoms): 23 s on 16 vCPUs (AMD EPYC).", "rev-vdW-DF2 single point on a slab in our DFT code, with a search for lower electronic states, 3 runs (84 to 95 atoms): 23 to 313 s each on 16 vCPUs (AMD EPYC).", "r²SCAN+rVV10 single point on a slab in our DFT code, with a search for lower electronic states, 2 runs (84 to 95 atoms): 89 to 170 s each on 16 vCPUs (AMD EPYC).", "optB88-vdW single point on a slab in our DFT code, with a search for lower electronic states, 2 runs (84 to 95 atoms): 34 to 71 s each on 16 vCPUs (AMD EPYC, Intel Xeon).", "RPBE single point on a slab in our DFT code, with a search for lower electronic states, 2 runs (84 to 95 atoms): 37 to 50 s each on 16 vCPUs (AMD EPYC).", "searches for saddles and their ends with a learned potential, and not DFT (95 atoms): 31 s on one shared H100.", "rev-vdW-DF2 force constants of an adsorbate by finite differences in our DFT code, 2 runs (95 atoms): 573 to 609 s each on 16 vCPUs (AMD EPYC, Intel Xeon)."]}